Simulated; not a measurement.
{"formula": "Al17O21N3", "space_group": "P1", "property": "point defect", "of": {"defect": "Al on N's site", "site": ["N", "1a", 0.4823, 0.2355, 0.5063]}, "method": {"name": "DD-RSH-CAM supercell at one k-point, with the atoms held where r²SCAN left them after a search in PBEsol, and corrected for its size", "program": "VASP 6.6.1, with our DFT code for the band gap and the permittivities, and pydefect 0.10.1 for the correction"}, "notes": ["The remaining notes are on the crystal's structure and ground state.", "The gap in r²SCAN is typically 20 to 30% too narrow, by our tests."], "caution": "Some of these results are doubtful; see the notes after them.", "values": {"host_band_gap_eV": 7.53, "stable_charges": [4, 3, 0, -1, -2], "further_charges_may_be_stable": true, "transition_levels": [{"charges": "+4/+3", "above_valence_band_eV": 0.22, "below_conduction_band_eV": 7.31}, {"charges": "+3/0", "above_valence_band_eV": 6.16, "below_conduction_band_eV": 1.38}, {"charges": "0/-1", "above_valence_band_eV": 6.27, "below_conduction_band_eV": 1.27}, {"charges": "-1/-2", "above_valence_band_eV": 6.36, "below_conduction_band_eV": 1.17}]}, "structure": {"cell": {"a": 5.656, "b": 7.923, "c": 9.643, "alpha": 66.24, "beta": 73, "gamma": 89.6}, "sites": [["Al", "1a", 0, 0, 0], ["Al", "1a", 0.0035, 0.9971, 0.5058], ["Al", "1a", 0.0824, 0.7012, 0.8335], ["Al", "1a", 0.1705, 0.1707, 0.6706], ["Al", "1a", 0.1809, 0.6571, 0.1637], ["Al", "1a", 0.2632, 0.6252, 0.5082], ["Al", "1a", 0.3358, 0.3366, 0.8489], ["Al", "1a", 0.3517, 0.3309, 0.3306], ["Al", "1a", 0.419, 0.0327, 0.1677], ["Al", "1a", 0.5026, 0.9963, 0.5072], ["Al", "1a", 0.5951, 0.9652, 0.8413], ["Al", "1a", 0.6521, 0.6619, 0.6833], ["Al", "1a", 0.6692, 0.6589, 0.1627], ["Al", "1a", 0.744, 0.3687, 0.505], ["Al", "1a", 0.8243, 0.3295, 0.8465], ["Al", "1a", 0.8287, 0.8228, 0.3447], ["Al", "1a", 0.9233, 0.294, 0.1779], ["O", "1a", 0.0096, 0.2475, 0.0021], ["O", "1a", 0.0145, 0.2391, 0.5029], ["O", "1a", 0.1456, 0.904, 0.1723], ["O", "1a", 0.1682, 0.4164, 0.1891], ["O", "1a", 0.1678, 0.4046, 0.6833], ["O", "1a", 0.1694, 0.9242, 0.6612], ["O", "1a", 0.3206, 0.089, 0.843], ["O", "1a", 0.3272, 0.0814, 0.3427], ["O", "1a", 0.338, 0.5754, 0.8327], ["O", "1a", 0.3429, 0.5828, 0.3256], ["O", "1a", 0.4944, 0.7577, 0.0202], ["O", "1a", 0.504, 0.2407, 0.9958], ["O", "1a", 0.6619, 0.4175, 0.6837], ["O", "1a", 0.6679, 0.4205, 0.1813], ["O", "1a", 0.6804, 0.9111, 0.6662], ["O", "1a", 0.6897, 0.9046, 0.1726], ["O", "1a", 0.8415, 0.0676, 0.3468], ["O", "1a", 0.8399, 0.5764, 0.8219], ["O", "1a", 0.8477, 0.5951, 0.326], ["O", "1a", 0.9982, 0.7589, 0.5003], ["O", "1a", 1.0001, 0.7455, 0.0138], ["N", "1a", 0.4823, 0.2355, 0.5063], ["N", "1a", 0.5239, 0.7585, 0.506], ["N", "1a", 0.8615, 0.0944, 0.8359]], "relaxed_in": "r²SCAN", "starting_structure": "a calculated one from the Materials Project"}, "ground_state": {"method": "r²SCAN", "program": "our DFT code", "energy_above_hull_meV_per_atom": 52, "magnetic_order": "none"}, "notes_on_the_results": {"notes": ["Charges from +4 to −2 were calculated, in a supercell of 82 atoms whose images lie 9.6 Å apart. There, at one mean-value k-point, away from Γ, VASP relaxed 23 defect structures with PBEsol, and then, with r²SCAN, the best at each charge that the defect held. A relaxation stops, often at its first step in the second functional, once it is predicted to gain under 4 meV more in the first or 8 meV in the second, and that gain is counted. One that runs out of steps may have up to 50 meV left. The size correction (after Kumagai and Oba) uses a static permittivity of 8.9 to 9.5 by axis. Of three sites it is on the one that is lowest at a charge of −2, by 1.64 and 1.64 eV in PBEsol. Its other charges were started only there, and on another site its levels may differ.", "VASP then ran DD-RSH-CAM on seven of the defect's structures and on the perfect cell, with the atoms held. Those are the states that were stable in r²SCAN or might become so, and the hybrid hasn't tested any other charge. The valence-band top is the perfect cell's highest level, moved by r²SCAN's step from its k-point to the true top, and the gap of 7.5 eV is DD-RSH-CAM's by our DFT code. DD-RSH-CAM's share of exact exchange falls from 100% at short range to 32% at long range, which is the inverse of the crystal's electronic permittivity, and is half way between at 0.3 Å.", "As the Fermi level rises through the gap, the defect's charge seems to go from +4 to +3, then 0, then −1, then −2. (+4/+3) lies 0.22 eV above the valence-band top and 7.31 eV below the conduction-band bottom. (+3/0) lies 6.16 eV above the valence-band top and 1.38 eV below the conduction-band bottom. It takes more than one electron at once (negative U), and there the charge +2 lies 1.27 eV higher and +1 lies 0.62 eV higher. (0/−1) lies 6.27 eV above the valence-band top and 1.27 eV below the conduction-band bottom. (−1/−2) lies 6.36 eV above the valence-band top and 1.17 eV below the conduction-band bottom.", "Counting from the valence-band top, the study from r²SCAN's energies, in HSE06's gap of 5.9 eV, has (+3/0) unsettled at 5.18 eV; (0/−1) at 5.22 eV; (−1/−2) at 5.45 eV. That puts (0/−1) 0.65 eV and (−1/−2) 0.42 eV below HSE06's conduction-band bottom.", "At a charge of −2, it has 4 Al at 2.22 to 2.38 Å and 1 O at 2.67 Å, where N had 4 Al at 1.82 to 1.92 Å and 1 O at 2.85 Å, and lies 0.8 Å off the site, and one Al atom has moved 1.4 Å away from the defect's site. At a charge of −1, with one unpaired electron and 58% of the atoms' spin on two Al and one O, it has 2 O at 2.23 to 2.64 Å and 4 Al at 2.26 to 2.40 Å, where N had 4 Al at 1.82 to 1.92 Å and 1 O at 2.66 Å, and lies 0.8 Å off the site, and one Al atom has moved 1.4 Å away from the defect's site. At a charge of 0, it has 2 O at 1.98 to 2.24 Å and 3 Al at 2.39 Å, where N had 4 Al at 1.82 to 1.92 Å (of which 1 Al is now 2.54 Å away), and lies 1.0 Å off the site, and one Al atom has moved 1.4 Å away from the defect's site. At a charge of +3, with one unpaired electron and 35% of the atoms' spin on one Al, it has 5 O at 1.92 to 2.08 Å, where N had 4 Al at 1.82 to 1.92 Å (of which 4 Al are now 2.66 to 3.07 Å away), and lies 1.7 Å off the site, and one Al atom has moved 2.7 Å away from the defect's site. At a charge of +4, it has 3 O at 1.85 to 1.99 Å, where N had 4 Al at 1.82 to 1.92 Å (of which 4 Al are now 2.75 to 2.85 Å away), and lies 1.1 Å off the site, and one Al atom has moved 1.6 Å away from the defect's site.", "That near the valence-band top, and at so high a charge, (+4/+3) may not lie in the gap at all, given the error of the correction for the cell's size.", "No charge more positive than +4 was calculated, though it may reach one, so a level may be missing. Only the nearest neighbours are listed, so longer bonds may be left out.", "The study in r²SCAN has these doubts, which the hybrid hasn't tested. A separate search, for the crystal's doping limits, found this defect lower, with a formation energy at the valence-band top of −8.59 eV at a charge of +6, −7.88 eV at +5 and 24.79 eV at −3, though perhaps on another site. So a stable charge or a level may be missing or wrong here.", "The charge −1 is stable by only 0.05 eV, which is within this method's error, so it may not be stable at all. In the study in r²SCAN, the last hole at a charge of +4 is bound hardly more deeply, if at all, than one that traps itself in the perfect crystal, which gains 1.18 eV with its self-interaction avoided. So it may belong or pass to the host, and that charge may not be stable. In our tests on nine oxides of Zn, Cd or main-group metals, DD-RSH-CAM's gap was always wider than the measured one, by 0.7 eV on average. So this gap may be too wide, and levels may lie nearer one edge or both than is given."], "on_the_method": {"known_error": "This sort of defect wasn't checked systematically, but donors' levels deeper than 0.1 eV were 0.4 eV from measured ones on average, and anion vacancies' 0.2 eV."}}, "run_times": {"this_property": ["Our DFT code, r²SCAN DFPT permittivity and Born charges with their ground state (41 atoms, 36 k-points, further k-points of its own for the field's response): 34 s on 16 vCPUs (AMD EPYC).", "Our DFT code, RPA@r²SCAN dielectric matrix at one q-point with its ground state (41 atoms, 2 k-points, 1,565 empty bands, 150 eV screening cutoff): 59 s on 16 vCPUs (AMD EPYC).", "Our DFT code, DD-RSH-CAM single point (41 atoms, 16 k-points): 2.7 min on 16 vCPUs (Intel Xeon).", "Our DFT code, DD-RSH-CAM's screened stand-in single point with band energies (41 atoms, 16 k-points, bands at 2 k-points): 3.5 min on 16 vCPUs (AMD EPYC).", "Our DFT code, r²SCAN single point (41 atoms, 36 k-points): 31 s on 4 vCPUs (Intel Xeon 6975P-C).", "Our DFT code, HSE06 single point with band energies (41 atoms, 16 k-points, bands at 2 k-points): 3.2 min on 16 vCPUs (AMD EPYC).", "Our DFT code, r²SCAN single point with band energies (41 atoms, 54 k-points, bands at 4 k-points): 38 s on 4 vCPUs (AMD EPYC 9R45).", "Our DFT code, r²SCAN DFPT Γ-point phonons, permittivity and Born charges with their ground state (41 atoms, 36 k-points, further k-points of its own for the field's response): 2.4 min on 16 vCPUs (AMD EPYC).", "pydefect, finite-size charge corrections, 32 runs: 2 to 3 s each on 4 vCPUs, summing to 69 s.", "Its runs, timed or not, include those on the perfect crystal, and the semilocal search for the defect's structures."]}}